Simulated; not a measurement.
{"formula": "Ba8SbP4", "space_group": "C2/m", "property": "relaxed structure and formation energy", "method": {"name": "r²SCAN+rVV10", "program": "dft"}, "notes": ["A learned potential took the relaxation's first steps, and DFT finished it. No distortion of lower symmetry was looked for, except any that an order of spins or orbitals brings, so the crystal may be unstable against one.", "A label such as Ba1 counts that element's sites, in the structure's order.", "The formation energy is relative to bcc Ba, rhombohedral Sb and black P (measured enthalpies usually start from red P or else from white P, which lies higher).", "Our list of phases has no other structure of this formula, so none was compared."], "caution": "Some of these results are doubtful; see the notes after them.", "structure": {"cell": {"a": 16.268, "b": 9.307, "c": 11.24, "beta": 133.54}, "sites": [["Ba", "4i", 0.0037, 0, 0.3154], ["Ba", "4i", 0.4739, 0, 0.2814], ["Ba", "8j", 0.2318, 0.2281, 0.2929], ["Sb", "2a", 0, 0, 0], ["P", "4h", 0, 0.2604, 0.5], ["P", "4i", 0.277, 0, 0.5512]], "relaxed_in": "r²SCAN+rVV10", "before_relaxation": {"source": "a calculated one from the Alexandria database", "space_group": "C2/m", "cell": {"a": 16.372, "b": 9.4, "c": 11.403, "beta": 133.67}, "sites": [["Ba", "4i", 0.003, 0, 0.3145], ["Ba", "4i", 0.4754, 0, 0.2864], ["Ba", "8j", 0.2309, 0.2296, 0.2937], ["Sb", "2a", 0, 0, 0], ["P", "4h", 0, 0.2589, 0.5], ["P", "4i", 0.2754, 0, 0.5473]]}}, "values": {"formation_energy_eV_per_atom": -1.134, "energy_above_hull_meV_per_atom": 110, "cohesive_energy_eV_per_atom": 3.81, "band_gap_eV": 0.0, "states_at_fermi_level_per_eV_per_atom": 0.17, "unenhanced_sommerfeld_coefficient_mJ_per_K2_per_mol_of_atoms": 0.4, "density_g_per_cm3": 3.62, "volume_Å3_per_atom": 47.44, "magnetic_order": "antiferromagnetic", "kind_of_order_is_decided_in_this_method": true, "net_moment_μB_per_formula_unit": 0.0, "formation_energy_with_spin_orbit_eV_per_atom": -1.136, "band_gap_with_spin_orbit_eV": 0.0, "states_at_fermi_level_with_spin_orbit_per_eV_per_atom": 0.17, "dimensions_of_bonding": 3, "is_polar": false, "nearest_neighbours_Å": {"Ba–P": 3.07, "Ba–Sb": 3.5}, "neighbours": {"Ba1": "3 P (2 at 3.22 and 1 at 3.25 Å) and 1 Sb at 3.50 Å [BaP₃Sb, with angles of 83, 96, 98 and 131°]", "Ba2": "3 P (1 at 3.07 and 2 at 3.12 Å) [BaP₃, with angles of 91 and 96°]", "Ba3": "3 P (1 at 3.14, 1 at 3.24 and 1 at 3.25 Å) and 1 Sb at 3.53 Å [BaP₃Sb, with angles of 83 to 137°]", "Sb": "6 Ba (2 at 3.50 and 4 at 3.53 Å) [octahedron, angles 74 to 106°]", "P1": "6 Ba (2 at 3.12, 2 at 3.22 and 2 at 3.24 Å) [PBa₆ octahedron, angles 82 to 100°]", "P2": "6 Ba (1 at 3.07, 2 at 3.14 and 3 at 3.25 Å) [PBa₆ octahedron, angles 82 to 108°]"}, "lowest_mixture_of_other_formulas": [{"formula": "Ba5SbP2", "space_group": "I4/mcm", "share_of_atoms": 0.615, "formation_energy_eV_per_atom": -1.235, "structure_is_by_analogy": true}, {"formula": "Ba3P2", "space_group": "I-42d", "share_of_atoms": 0.385, "formation_energy_eV_per_atom": -1.259, "structure_is_from": "the Materials Project"}], "energy_above_that_mixture_meV_per_atom": 110}, "notes_on_the_results": {"notes": ["The values with spin–orbit coupling rest on a further run, with no atom moved and the spins started along c. All the others leave it out. The coupling's change in the states at the Fermi level is only rough, above all near a band's edge, since its tetrahedra aren't corrected for the bands' curvature.", "The hull is built from a list of measured and predicted phases of these elements, in the same method. Most of those were relaxed by a learned potential and then loosely by DFT, which in a few left the potential's cell as it was. Unlike the crystal, the competing phases and elements weren't searched for opposed orders of spins that no one atom holds, which could lower some of them.", "The states at the Fermi level are averaged over about 0.1 eV. Its bands overlap so little that this average may be what gives it most of them, so they and the Sommerfeld coefficient are only rough.", "Through its 3 P, each Ba shares edges with 3 Ba, and corners with 9 Ba (Ba–P–Ba 82 to 176°). That count leaves out Sb.", "Each spin is spread over several atoms or lies between them. The spin density's absolute value adds up to 0.89 μB per formula unit, and the moments within atomic spheres, without their signs, to 0.06. The state that counts as parallel spins has a net moment of 0.94 μB per formula unit. DFT often gives a metal weak moments that the real one lacks, so this one's may not be real.", "It has no gap, as the valence and conduction bands overlap, by at least 0.14 eV.", "With spin–orbit coupling it has no gap, as the valence and conduction bands overlap by at least 0.14 eV. Without it there is none, as they overlap by at least 0.14 eV. The two overlaps come from different k-points, so a change in them needn't all be the coupling's.", "Its bands, in r²SCAN+rVV10, touch or overlap only slightly, and that functional can close a real gap."], "on_the_method": {"known_error": "On compounds with a large volume per atom in our tests, it missed measured formation enthalpies by 0.06 eV per atom and volumes by 1.7% on average. Its competing phases and elements may have used any of our builds. Put on one zero, their energies agreed within 0.13 meV per atom in nine of ten, but about one magnetic run in fifty ended in another state."}}, "run_times": {"relaxation_and_ground_state": ["The learned potential PET-MAD, first guess at the structure, which DFT may not use (13 atoms): 11 s on 4 vCPUs (AMD EPYC).", "r²SCAN+rVV10 single point (13 atoms, 16 k-points, spin-polarised): 23 s on 4 vCPUs (AMD EPYC).", "r²SCAN+rVV10 single point, 9 runs (light settings): from 8 s (13 atoms, 72 k-points) to 41 s (13 atoms, 72 k-points, spin-polarised) on 16 vCPUs (AMD EPYC), summing to 2.6 min.", "r²SCAN+rVV10 relaxation, 5 runs (13 atoms): from 21 s (162 k-points, 2 steps) to 36 s (162 k-points, spin-polarised, 2 steps) on 16 vCPUs (AMD EPYC), summing to 2.3 min.", "r²SCAN+rVV10 single point, 16 runs (spin-polarised, light settings): from 33 s to 2.4 min (both of those: 26 atoms, 18 k-points) on 4 vCPUs (Intel Xeon), summing to 23 min.", "r²SCAN+rVV10 single point, 4 runs (26 atoms, spin-polarised): from 48 s to 84 s (both of those: 90 k-points) on 16 vCPUs (Intel Xeon), summing to 4.1 min.", "r²SCAN+rVV10 relaxation (26 atoms, 90 k-points, spin-polarised, 2 steps): 3.5 min on 16 vCPUs (Intel Xeon).", "r²SCAN+rVV10 single point with band energies, 3 runs (26 atoms, 90 k-points, spin-polarised): from 2.2 min (bands at 10 k-points) to 5.1 min (bands at 74 k-points) on 16 vCPUs (Intel Xeon), summing to 9.7 min.", "r²SCAN+rVV10 single point with density of states (26 atoms, 16 k-points, 128-point k-mesh for the density of states, spin-polarised): 2.6 min on 16 vCPUs (Intel Xeon).", "r²SCAN+rVV10+SOC single point with density of states (26 atoms, 16 k-points, 128-point k-mesh for the density of states): 62 min on 16 vCPUs (Intel Xeon).", "r²SCAN+rVV10+SOC single point with band energies (26 atoms, 16 k-points, bands at 12 k-points): 18 min on 16 vCPUs (Intel Xeon).", "Together these used 29 vCPU-hours."]}}